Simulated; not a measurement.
{"formula": "Sc3PtCu2", "space_group": "P-3m1", "property": "Bader charges", "method": {"name": "r²SCAN, with Bader's analysis of the density", "program": "our DFT code", "known_error": "In our tests on over 100 crystals, our DFT code's and VASP's mean charges of an element differed by 0.01 e in the median, and by about 0.3 e at most, in perchlorates, where our DFT code's match a calculation with all the electrons."}, "notes": ["Sites are numbered by element in the order of the structure's list, and are given only where an element's atoms differ by 0.05 e or more.", "A Bader charge is not an oxidation state: in a salt it's usually smaller, and in an alloy it also counts how the atoms share the space.", "Our own script averages the atoms' charges, and gives any maximum of the density on a bond between two like atoms of a non-metal or metalloid to those atoms.", "Electrons between the atoms, as in an electride, count as an atom's unless the density has a maximum there.", "The values leave out spin–orbit coupling."], "values": {"mean_charges_e": {"Sc": 1.57, "Pt": -2.29, "Cu": -1.21}, "charges_of_unlike_sites_e": {"Sc1": 1.57, "Sc2": 1.52, "Sc3": 1.6, "Cu1": -1.45, "Cu2": -0.9, "Cu3": -1.24}, "mean_basin_volumes_Å3": {"Sc": 11.0, "Pt": 28.9, "Cu": 20.6}}, "structure": {"cell": {"a": 4.595, "c": 11.285}, "sites": [["Sc", "2c", 0, 0, 0.2489], ["Sc", "2d", "1/3", "2/3", 0.0834], ["Sc", "2d", "1/3", "2/3", 0.5843], ["Pt", "2d", "1/3", "2/3", 0.3355], ["Cu", "1a", 0, 0, 0], ["Cu", "1b", 0, 0, 0.5], ["Cu", "2d", "1/3", "2/3", 0.8393]], "relaxed_in": "r²SCAN", "starting_structure": "a calculated one from the Alexandria database"}, "ground_state": {"method": "r²SCAN", "program": "our DFT code", "energy_above_hull_meV_per_atom": 0, "magnetic_order": "none"}, "run_times": {"this_property": ["Our DFT code, r²SCAN single point with Bader charges (12 atoms, 605 k-points): 14 s on 16 vCPUs (AMD EPYC)."]}}